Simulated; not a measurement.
{"formula": "NaZnSc(SO4)3", "space_group": "R3c", "property": "relaxed structure and formation energy", "method": {"name": "r²SCAN", "program": "dft", "known_error": "On oxides and halides in our tests, it missed measured formation enthalpies by 0.07 eV per atom and volumes by 1% on average. Its competing phases and elements may have used any of our builds. Put on one zero, their energies agreed within 0.13 meV per atom in nine of ten, but about one magnetic run in fifty ended in another state."}, "notes": ["The hull is built from a list of measured and predicted phases of these elements, in the same method. Most of those were relaxed by a learned potential and then loosely by DFT, which in a few left the potential's cell as it was.", "In our tests the cohesive energies of 22 transition metals missed by 0.4 eV per atom on average, and a compound carries its elements' errors in proportion.", "A label such as O1 counts that element's sites, in the structure's order.", "Our list of phases has no other structure of this formula, so none was compared.", "The relaxed crystal is itself among the listed phases, one from the Materials Project.", "The gap in r²SCAN is typically 20 to 30% too narrow, by our tests."], "values": {"formation_energy_eV_per_atom": -1.97, "energy_above_hull_meV_per_atom": 0, "cohesive_energy_eV_per_atom": 4.72, "band_gap_eV": 4.95, "gap_is_direct": true, "least_direct_gap_eV": 4.95, "density_g_per_cm3": 2.91, "volume_Å3_per_atom": 13.35, "magnetic_order": "none", "dimensions_of_bonding": 3, "is_polar": true, "nearest_neighbours_Å": {"S–O": 1.46, "Zn–O": 2.03, "Sc–O": 2.05, "Na–O": 2.39}, "neighbours": {"Na": "6 O (3 at 2.39 and 3 at 2.50 Å)", "Zn": "6 O (3 at 2.03 and 3 at 2.11 Å) [ZnO₆ octahedron, angles 80 to 98°]", "Sc": "6 O (3 at 2.05 and 3 at 2.11 Å) [ScO₆ octahedron, angles 82 to 94°]", "S": "4 O at 1.46 to 1.49 Å", "O1": "1 S at 1.49 Å, 1 Sc at 2.11 Å (S–O–Sc 139°) and 1 Na at 2.50 Å", "O2": "1 S at 1.46 Å and 1 Zn at 2.03 Å (S–O–Zn 153°)", "O3": "1 S at 1.48 Å and 1 Sc at 2.05 Å (S–O–Sc 157°)", "O4": "1 S at 1.47 Å, 1 Zn at 2.11 Å (S–O–Zn 140°) and 1 Na at 2.39 Å"}, "shortest_distances_of_other_pairs_Å": {"Na–Zn": 3.21, "Na–Sc": 3.29}, "lowest_mixture_of_other_formulas": [{"formula": "Sc2(SO4)3", "space_group": "R-3c", "share_of_atoms": 0.472, "formation_energy_eV_per_atom": -2.247, "structure_is_from": "the Materials Project"}, {"formula": "Na2Zn(SO4)2", "space_group": "P2/c", "share_of_atoms": 0.361, "formation_energy_eV_per_atom": -1.793, "structure_is_from": "the Materials Project"}, {"formula": "ZnSO4", "space_group": "Pnma", "share_of_atoms": 0.167, "formation_energy_eV_per_atom": -1.566, "structure_is_from": "the Materials Project"}], "energy_above_that_mixture_meV_per_atom": -1}, "structure": {"cell": {"a": 8.684, "c": 22.08}, "sites": [["Na", "6a", 0, 0, 0.0012], ["Zn", "6a", 0, 0, 0.1465], ["Sc", "6a", 0, 0, 0.3521], ["S", "18b", 0.0047, 0.2985, 0.2469], ["O", "18b", 0.0178, 0.1932, 0.9141], ["O", "18b", 0.0101, 0.2088, 0.1917], ["O", "18b", 0.1383, 0.465, 0.9684], ["O", "18b", 0.1628, 0.4761, 0.2493]], "relaxed_in": "r²SCAN", "before_relaxation": {"source": "a calculated one from the Materials Project", "space_group": "R3c", "cell": {"a": 8.735, "c": 22.957}, "sites": [["Na", "6a", 0, 0, 0], ["Zn", "6a", 0, 0, 0.1477], ["Sc", "6a", 0, 0, 0.3495], ["S", "18b", 0.0031, 0.2944, 0.2469], ["O", "18b", 0.024, 0.1972, 0.908], ["O", "18b", 0.0286, 0.214, 0.1942], ["O", "18b", 0.1499, 0.4571, 0.9663], ["O", "18b", 0.16, 0.4715, 0.2538]]}}, "notes_on_the_results": {"notes": ["DFT reaches this structure both by itself and after a learned potential has taken the relaxation's first steps. No distortion of lower symmetry was looked for, except any that an order of spins or orbitals brings, so the crystal may be unstable against one.", "Through its 6 O, Na shares faces with 1 Zn and 1 Sc, and corners with 6 S. Through its 6 O, Zn shares a face with 1 Na, and corners with 6 S. Through its 6 O, Sc shares a face with 1 Na, and corners with 6 S. Through its 4 O, S shares corners with 2 Na, 2 Zn and 2 Sc.", "The formation energy is relative to bcc Na, hcp Zn, hcp Sc (ferromagnetic in r²SCAN, unlike the real metal; the moments lower that metal by about 40 meV per Sc atom), orthorhombic S₈ and O₂ molecules.", "No moments survive from a start with parallel spins.", "The band gap is direct, at Γ."]}, "run_times": {"relaxation_and_ground_state": ["The learned potential PET-MAD, first guess at the structure, which DFT may not use (36 atoms): 17 s on 4 vCPUs (AMD EPYC).", "r²SCAN single point, 2 runs (36 atoms, 25 k-points, spin-polarised): 42 to 43 s each on 4 vCPUs (Intel Xeon).", "r²SCAN single point (36 atoms, 108 k-points): 17 s on 16 vCPUs (Intel Xeon).", "r²SCAN relaxation, 2 runs (36 atoms): 13 s (16 k-points, 6 steps) and 20 s (25 k-points, 5 steps) on 16 vCPUs (Intel Xeon).", "r²SCAN single point with band energies (36 atoms, 25 k-points, bands at 35 k-points): 25 s on 16 vCPUs (Intel Xeon).", "r²SCAN single point with band energies (36 atoms, 25 k-points, bands at 3 k-points): 22 s on 4 vCPUs (Intel Xeon).", "Together these used 28 vCPU-minutes."]}}